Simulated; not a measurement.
{"formula": "La2NiScO6", "space_group": "P2_1/c", "property": "effective masses", "method": {"name": "r²SCAN+U without spin–orbit coupling or phonons, as the bare bands' conductivity masses, averaged over each edge's carriers at 300 K", "program": "The DFT code and BoltzTraP2 26.3.1"}, "notes": ["A carrier's mass is the harmonic mean over directions.", "The distance to the next band is the least at one k-point, among the states within 0.1 eV of the edge.", "The moments are held in their order, which a real crystal may have lost at 300 K. Another order, even of nearly the same energy, can halve or double a heavy mass.", "Values are capped at 50 mₑ. A heavier mass is only rough, and the interpolation's noise can make it far too light.", "These masses can depend strongly on the U, and with the same U two codes differed by a quarter in one of our tests. Real carriers in such a crystal may hop as small polarons, which are left out.", "The remaining notes are on the crystal's structure and ground state.", "In our tests on oxides, the gap in r²SCAN with a U missed measured ones by 0.5 eV on average, and was about as often too wide as too narrow.", "r²SCAN+U can choose the wrong magnetic order, or give one to a crystal that really has none."], "caution": "Some of these results are doubtful; see the notes after them.", "structure": {"cell": {"a": 5.514, "b": 5.485, "c": 9.755, "beta": 123.05}, "sites": [["La", "4e", 0.2382, 0.0279, 0.7465], ["Ni", "2a", 0, 0, 0], ["Sc", "2d", 0.5, 0, 0.5], ["O", "4e", 0.1654, 0.2297, 0.4575], ["O", "4e", 0.2211, 0.7109, 0.4549], ["O", "4e", 0.3354, 0.0136, 0.2533]], "relaxed_in": "r²SCAN+U (U = 2.4 eV on Ni)", "starting_structure": "a calculated one from the Alexandria database"}, "values": {"electron_mass_mₑ": 1.1, "electron_masses_by_direction_mₑ": {"along a": 0.63, "along b": 0.89, "normal to the ab plane": "over 50"}, "electron_density_of_states_mass_mₑ": 2.0, "effective_density_of_conduction_states_at_300_K_per_cm3": 7.1e+19, "distance_to_the_next_conduction_band_of_its_spin_eV": 0.0, "hole_mass_mₑ": 4.9, "hole_masses_by_direction_mₑ": {"at 11° from a": 4.2, "along b": 4.5, "at 11° from the normal to the ab plane": 6.7}, "hole_density_of_states_mass_mₑ": 6.0, "effective_density_of_valence_states_at_300_K_per_cm3": 3.7e+20, "distance_to_the_next_valence_band_of_its_spin_eV": 0.0}, "ground_state": {"method": "r²SCAN+U", "program": "dft", "energy_above_hull_meV_per_atom": 39, "magnetic_order": "antiferromagnetic"}, "notes_on_the_results": {"notes": ["Electrons: 0.63 mₑ along a, 0.89 along b and 45000 normal to the ab plane, with a harmonic mean of 1.10. Their density-of-states mass, with all bands and valleys, is 2.00 mₑ. At the edge's own wavevector, the next band of its spin lies 0.02 eV higher. Among the states within 0.1 eV of the edge, that vertical distance falls to zero.", "Two bands of one spin meet at the valence top.", "The gap of these bands, 0.90 eV, is well under HSE06's, 2.41, but HSE06 can overstate the gaps of such compounds, so either may be the nearer.", "The magnetic cell is twice as large as the crystal's primitive cell. That folds the bands, so the next band can be the same one, brought from another wavevector."], "on_the_method": {"known_error": "We have no test on magnets or on bands as narrow as its holes', whose masses depend strongly on the functional and the U, and whose real carriers often hop as small polarons."}}, "run_times": {"this_property": ["r²SCAN+U single point with band energies, 8 runs (40 atoms, 96 k-points, spin-polarised): from 55 s (bands at 1 k-point) to 6.0 min (bands at 261 k-points) on 16 vCPUs (AMD EPYC), summing to 27 min.", "BoltzTraP2, band interpolation and Boltzmann transport (40 atoms, 8 bands, 520 irreducible k-points): 5 s on 4 vCPUs (Intel Xeon).", "Together these used 7.2 vCPU-hours."]}}